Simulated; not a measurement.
{"formula": "Eu2Os3B5", "space_group": "C2", "property": "electric field gradients and quadrupole couplings", "method": {"name": "r²SCAN", "program": "dft", "known_error": "These runs use the DFT code's usual PAW data, as the ground state did."}, "notes": ["The gradients are for atoms at rest. Vzz is the tensor's principal value of largest size. A coupling is the size of eQVzz/h, for the isotope's tabulated quadrupole moment Q (Stone, IAEA, INDC(NDS)-0833, 2021). A site's number counts its element's sites in the structure's order.", "Spin–orbit coupling is left out, which can move the gradients at and beside Eu and Os. In our tests it moved some heavy elements' by next to nothing, and Bi's in Bi₂Se₃ by over half.", "We haven't compared a gradient at Eu with measurement, so the known error doesn't cover it.", "The gradients are those of the magnetic state, whose order, uneven filling of the orbitals or slight distortion can give a site a gradient or an asymmetry that the structure's symmetry forbids. Where it makes a site's atoms differ, the largest is given. An NQR line leaves out the hyperfine field of that order, which would split it.", "The remaining notes are on the crystal's structure and ground state.", "r²SCAN puts Eu's filled 4f levels too high, which narrows the gap of a compound of divalent Eu or closes it, and its volume can be 5% too small. It also binds trivalent Eu too weakly, by about 0.6 eV for each Eu atom beyond its usual error, in our test against measurement.", "r²SCAN can choose the wrong magnetic order in a metal."], "caution": "Some of these results are doubtful; see the notes after them.", "values": {"sites": {"Eu": {"Vzz_1e21_V_per_m2": -13.8, "asymmetry": 0.34, "isotope": "151Eu", "quadrupole_coupling_size_MHz": 301, "highest_NQR_line_MHz": 88.5}, "Os1": {"Vzz_1e21_V_per_m2": 38.3, "asymmetry": 0.54, "Vzz_axis": "along a", "isotope": "189Os", "quadrupole_coupling_size_MHz": 796, "highest_NQR_line_MHz": 417}, "Os2": {"Vzz_1e21_V_per_m2": -13.3, "asymmetry": 0.63, "Vzz_axis": "towards a neighbouring B", "isotope": "189Os", "quadrupole_coupling_size_MHz": 277, "highest_NQR_line_MHz": 148}, "B1": {"Vzz_1e21_V_per_m2": -1.95, "asymmetry": 0.19, "isotope": "11B", "quadrupole_coupling_size_MHz": 1.91, "highest_NQR_line_MHz": 0.961}, "B2": {"Vzz_1e21_V_per_m2": 1.73, "asymmetry": 0.39, "isotope": "11B", "quadrupole_coupling_size_MHz": 1.7, "highest_NQR_line_MHz": 0.871}, "B3": {"Vzz_1e21_V_per_m2": 1.32, "asymmetry": 0.14, "isotope": "11B", "quadrupole_coupling_size_MHz": 1.3, "highest_NQR_line_MHz": 0.65}}}, "structure": {"cell": {"a": 10.685, "b": 4.059, "c": 8.054, "beta": 125.23}, "sites": [["Eu", "4c", 0.165, 0, 0.7648], ["Os", "2a", 0, 0.2157, 0], ["Os", "4c", 0.1326, 0.4848, 0.4042], ["B", "2b", 0, 0.4946, 0.5], ["B", "4c", 0.0259, 0.7223, 0.12], ["B", "4c", 0.1456, 0.0011, 0.3129]], "relaxed_in": "r²SCAN", "starting_structure": "a measured one from the Crystallography Open Database"}, "ground_state": {"method": "r²SCAN", "program": "dft", "energy_above_hull_meV_per_atom": 0, "magnetic_order": "antiferromagnetic"}, "notes_on_the_results": {"notes": ["By Löwdin's projections in the DFT code, Os1's d orbitals hold 6.89 electrons, and dxy + dx²−y² − (dxz + dyz)/2 − dz² is −0.51, with z along the axis of Vzz; Os2's d orbitals hold 6.80 electrons, and dxy + dx²−y² − (dxz + dyz)/2 − dz² is +0.09, with z along the axis of Vzz. These counts move charge from anions to cations, so they compare only between sites with like neighbours, and to about 0.03 electron. A positive imbalance makes Vzz more positive, but uneven p orbitals, which aren't counted, often outweigh it.", "At Eu, B1, B2 and B3, a coarser mesh of k-points may change the gradient by up to a quarter, or by 0.04 × 10²¹ V/m² where it is small.", "We haven't compared a gradient at Os1 and Os2 with measurement, so the known error doesn't cover it.", "The remaining notes are on the crystal's structure and ground state.", "Spin–orbit coupling takes the ground state's density of states at the Fermi level from 0.57 to 0.70 per eV per atom."]}, "run_times": {"this_property": ["r²SCAN single point with electric field gradients (20 atoms, 768 k-points, spin-polarised): 2.3 min on 16 vCPUs (Intel Xeon).", "r²SCAN single point with electric field gradients on a coarser k-mesh as a check (20 atoms, 288 k-points, spin-polarised): 4.2 min on 16 vCPUs (Intel Xeon).", "r²SCAN single point (20 atoms, 288 k-points, spin-polarised): 74 s on 16 vCPUs (AMD EPYC).", "Together these used 2.0 vCPU-hours."]}}